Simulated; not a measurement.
{"material": "amorphous Pr₀.₆Ge₀.₄O₁.₇ on GaN", "family": "amorphous insulators on GaN and silicon carbide", "design": {"channel": "GaN", "host": "Pr", "guest": "Ge", "share": 0.4, "nitrogen": 0}, "what": "one periodic stack of amorphous Pr₀.₆Ge₀.₄O₁.₇ and GaN(0001), with two interfaces", "formula": "Ga120Pr24Ge16H18N120O77", "method": "Quenched from the melt with the learned potential PET-MAD, and partly relaxed in r²SCAN (our DFT code) with the channel's inner planes held. The barriers use this stack's line-up, HSE06 edges for the channel, and dielectric-dependent PBE0 edges for the vibrating glass. The channel is two mirrored halves, whose backs are capped with hydrogen and face each other across a gap.", "check_against_measurements": {"summary": "Barriers for holes were compared with 18 photoemission values from three groups, mostly of simple oxides on GaN. A change of insulator within one group's values was 0.63 eV off, against 1.03 eV for predicting no change, but among the metal oxides alone it was hardly better than predicting no change. Barriers for electrons failed the same check (1.6 eV off, no better than no change), and oxynitrides, the interface's own dipole and the other properties are unchecked.", "properties": {"barrier for holes": {"bar": "missed, with an error in a change of 0.63 eV, where 0.5 was allowed and predicting no change gives 1.03", "least_change_taken_as_resolved": "0.65 eV"}}, "failed": {"barrier for electrons": "an error in a change of 1.63 eV, against a bar of 0.50 and 1.60 for predicting no change"}}, "known_limit": "Against 12 measured cases on GaN and SiC, ten of this method's conduction edges were within about 0.8 eV, as often high as low. MgO's was about 3 eV too low, and that of an oxide of Al and Ti 1.5 eV too high. So a change in the barrier for electrons between insulators was no better than predicting none. Where our DFT code holds a lanthanide's 4f shell in the core, it uses pslibrary's PAW files with an added f projector. That projector was set by agreement with VASP, so a repeat in VASP isn't wholly independent.", "caveats": ["The learned potential treated Pr as La. DFT has Pr with its 4f shell in the core, so the edges leave out any 4f levels.", "By our own rule, a cell is partly crystallised if its cations' strongest Bragg peak is over half a perfect crystal's. Glassy ones have 0.15 to 0.4 of it, and some lie between.", "The hybrid's gaps of these glasses can miss those of real films by about 2 eV either way. Silica's is 9.9 eV against a measured 8.9 (Afanas'ev and Stesmans, 2000), and MgO's barriers on GaN are 2.3 eV for holes and 0.1 for electrons, against a measured 1.2 and 2.8 (Supardan and colleagues, 2019)."], "quench_ps": 13.8, "partly_crystallised": false, "strongest_bragg_peak_of_the_cations": 0.192, "barriers_ev": {"electrons": 1.704, "holes": 0.641}, "r2scan_gap_at_one_k_point_ev": 2.239, "largest_force_left_ev_angstrom": 0.109, "structure_from_learned_potential": {"lattice_angstrom": [[9.567, 5.524, 0.0], [-9.567, 5.524, 0.0], [0.0, 0.0, 48.377]], "sites_fractional": [["Ga", 0.003, 0.5014, 0.5792], ["Ga", 0.1724, 0.8349, 0.5809], ["Ga", 0.004, 0.9984, 0.5835], ["Ga", 0.168, 0.3325, 0.5786], ["Ga", 0.3402, 0.669, 0.5786], ["Ga", 0.3341, 0.1658, 0.5805], ["Ga", 0.5024, 0.5001, 0.5801], ["Ga", 0.6731, 0.8366, 0.5728], ["Ga", 0.5059, 0.006, 0.5789], ["Ga", 0.6697, 0.3325, 0.5798], ["Ga", 0.8402, 0.6686, 0.5776], ["Ga", 0.8356, 0.1671, 0.5822], ["N", 0.1722, 0.6696, 0.5666], ["N", 0.3359, 0.0004, 0.5663], ["N", 0.1672, 0.1653, 0.5675], ["N", 0.3379, 0.4999, 0.5662], ["N", 0.5054, 0.837, 0.5667], ["N", 0.5019, 0.3332, 0.5673], ["N", 0.6698, 0.6673, 0.5662], ["N", 0.8406, 0.0026, 0.5671], ["N", 0.6722, 0.1696, 0.5664], ["N", 0.836, 0.4989, 0.5661], ["N", 0.0065, 0.8359, 0.5672], ["N", 0.0005, 0.3327, 0.5668], ["Ga", 0.1668, 0.6674, 0.5263], ["Ga", 0.333, 1.0, 0.5263], ["Ga", 0.1667, 0.166, 0.5268], ["Ga", 0.3338, 0.4994, 0.526], ["Ga", 0.4991, 0.8339, 0.5253], ["Ga", 0.4999, 0.3326, 0.5266], ["Ga", 0.6666, 0.665, 0.5252], ["Ga", 0.8371, 0.0031, 0.5261], ["Ga", 0.668, 0.1676, 0.5263], ["Ga", 0.8337, 0.499, 0.5259], ["Ga", 0.0019, 0.8349, 0.5266], ["Ga", 0.9996, 0.3331, 0.5265], ["N", 0.0, 0.5, 0.5131], ["N", 0.1667, 0.8333, 0.5131], ["N", 0.0, 0.0, 0.5131], ["N", 0.1667, 0.3333, 0.5131], ["N", 0.3333, 0.6667, 0.5131], ["N", 0.3333, 0.1667, 0.5131], ["N", 0.5, 0.5, 0.5131], ["N", 0.6667, 0.8333, 0.5131], ["N", 0.5, 0.0, 0.5131], ["N", 0.6667, 0.3333, 0.5131], ["N", 0.8333, 0.6667, 0.5131], ["N", 0.8333, 0.1667, 0.5131], ["Ga", 0.0, 0.5, 0.4726], ["Ga", 0.1667, 0.8333, 0.4726], ["Ga", 0.0, 0.0, 0.4726], ["Ga", 0.1667, 0.3333, 0.4726], ["Ga", 0.3333, 0.6667, 0.4726], ["Ga", 0.3333, 0.1667, 0.4726], ["Ga", 0.5, 0.5, 0.4726], ["Ga", 0.6667, 0.8333, 0.4726], ["Ga", 0.5, 0.0, 0.4726], ["Ga", 0.6667, 0.3333, 0.4726], ["Ga", 0.8333, 0.6667, 0.4726], ["Ga", 0.8333, 0.1667, 0.4726], ["N", 0.1667, 0.6667, 0.4594], ["N", 0.3333, 1.0, 0.4594], ["N", 0.1667, 0.1667, 0.4594], ["N", 0.3333, 0.5, 0.4594], ["N", 0.5, 0.8333, 0.4594], ["N", 0.5, 0.3333, 0.4594], ["N", 0.6667, 0.6667, 0.4594], ["N", 0.8333, 1.0, 0.4594], ["N", 0.6667, 0.1667, 0.4594], ["N", 0.8333, 0.5, 0.4594], ["N", 0.0, 0.8333, 0.4594], ["N", 1.0, 0.3333, 0.4594], ["Ga", 0.1667, 0.6667, 0.4189], ["Ga", 0.3333, 1.0, 0.4189], ["Ga", 0.1667, 0.1667, 0.4189], ["Ga", 0.3333, 0.5, 0.4189], ["Ga", 0.5, 0.8333, 0.4189], ["Ga", 0.5, 0.3333, 0.4189], ["Ga", 0.6667, 0.6667, 0.4189], ["Ga", 0.8333, 1.0, 0.4189], ["Ga", 0.6667, 0.1667, 0.4189], ["Ga", 0.8333, 0.5, 0.4189], ["Ga", 0.0, 0.8333, 0.4189], ["Ga", 1.0, 0.3333, 0.4189], ["N", 0.0, 0.5, 0.4057], ["N", 0.1667, 0.8333, 0.4057], ["N", 0.0, 0.0, 0.4057], ["N", 0.1667, 0.3333, 0.4057], ["N", 0.3333, 0.6667, 0.4057], ["N", 0.3333, 0.1667, 0.4057], ["N", 0.5, 0.5, 0.4057], ["N", 0.6667, 0.8333, 0.4057], ["N", 0.5, 0.0, 0.4057], ["N", 0.6667, 0.3333, 0.4057], ["N", 0.8333, 0.6667, 0.4057], ["N", 0.8333, 0.1667, 0.4057], ["Ga", 0.0, 0.5, 0.3652], ["Ga", 0.1667, 0.8333, 0.3652], ["Ga", 0.0, 0.0, 0.3652], ["Ga", 0.1667, 0.3333, 0.3652], ["Ga", 0.3333, 0.6667, 0.3652], ["Ga", 0.3333, 0.1667, 0.3652], ["Ga", 0.5, 0.5, 0.3652], ["Ga", 0.6667, 0.8333, 0.3652], ["Ga", 0.5, 0.0, 0.3652], ["Ga", 0.6667, 0.3333, 0.3652], ["Ga", 0.8333, 0.6667, 0.3652], ["Ga", 0.8333, 0.1667, 0.3652], ["N", 0.1667, 0.6667, 0.352], ["N", 0.3333, 1.0, 0.352], ["N", 0.1667, 0.1667, 0.352], ["N", 0.3333, 0.5, 0.352], ["N", 0.5, 0.8333, 0.352], ["N", 0.5, 0.3333, 0.352], ["N", 0.6667, 0.6667, 0.352], ["N", 0.8333, 1.0, 0.352], ["N", 0.6667, 0.1667, 0.352], ["N", 0.8333, 0.5, 0.352], ["N", 0.0, 0.8333, 0.352], ["N", 1.0, 0.3333, 0.352], ["H", 0.3333, 1.0, 0.3309], ["H", 0.1667, 0.1667, 0.3309], ["H", 0.3333, 0.5, 0.3309], ["H", 0.5, 0.8333, 0.3309], ["H", 0.6667, 0.6667, 0.3309], ["H", 0.6667, 0.1667, 0.3309], ["H", 0.8333, 0.5, 0.3309], ["H", 0.0, 0.8333, 0.3309], ["H", 1.0, 0.3333, 0.3309], ["Ga", 0.9972, 0.5036, 0.9996], ["Ga", 0.1718, 0.8334, 0.0009], ["Ga", 0.9923, 0.991, 0.0005], ["Ga", 0.1632, 0.3325, 0.008], ["Ga", 0.3242, 0.6553, 0.999], ["Ga", 0.3272, 0.1671, 0.9983], ["Ga", 0.499, 0.4999, 0.0006], ["Ga", 0.6583, 0.8317, 0.9973], ["Ga", 0.4979, 0.0026, 0.9973], ["Ga", 0.6623, 0.3317, 0.0013], ["Ga", 0.8271, 0.6639, 0.0014], ["Ga", 0.8299, 0.1664, 0.0011], ["N", 0.1632, 0.6623, 0.0137], ["N", 0.3337, 0.0058, 0.0126], ["N", 0.1596, 0.1622, 0.013], ["N", 0.3313, 0.4962, 0.0149], ["N", 0.4909, 0.8298, 0.0113], ["N", 0.4942, 0.3297, 0.0128], ["N", 0.6623, 0.6695, 0.0135], ["N", 0.8283, 0.9975, 0.0122], ["N", 0.6634, 0.1646, 0.0136], ["N", 0.8296, 0.4977, 0.014], ["N", 0.0002, 0.8299, 0.0135], ["N", 0.9971, 0.3355, 0.0134], ["Ga", 0.1665, 0.666, 0.0538], ["Ga", 0.3344, 0.0011, 0.0532], ["Ga", 0.1664, 0.1641, 0.0544], ["Ga", 0.3353, 0.502, 0.055], ["Ga", 0.4991, 0.8334, 0.0524], ["Ga", 0.4991, 0.3326, 0.0535], ["Ga", 0.6663, 0.6679, 0.0536], ["Ga", 0.8319, 0.9987, 0.0533], ["Ga", 0.6652, 0.1657, 0.0537], ["Ga", 0.833, 0.4998, 0.054], ["Ga", 0.0004, 0.8323, 0.0538], ["Ga", 0.9978, 0.334, 0.0547], ["N", 0.0, 0.5, 0.0669], ["N", 0.1667, 0.8333, 0.0669], ["N", 0.0, 0.0, 0.0669], ["N", 0.1667, 0.3333, 0.0669], ["N", 0.3333, 0.6667, 0.0669], ["N", 0.3333, 0.1667, 0.0669], ["N", 0.5, 0.5, 0.0669], ["N", 0.6667, 0.8333, 0.0669], ["N", 0.5, 0.0, 0.0669], ["N", 0.6667, 0.3333, 0.0669], ["N", 0.8333, 0.6667, 0.0669], ["N", 0.8333, 0.1667, 0.0669], ["Ga", 0.0, 0.5, 0.1074], ["Ga", 0.1667, 0.8333, 0.1074], ["Ga", 0.0, 0.0, 0.1074], ["Ga", 0.1667, 0.3333, 0.1074], ["Ga", 0.3333, 0.6667, 0.1074], ["Ga", 0.3333, 0.1667, 0.1074], ["Ga", 0.5, 0.5, 0.1074], ["Ga", 0.6667, 0.8333, 0.1074], ["Ga", 0.5, 0.0, 0.1074], ["Ga", 0.6667, 0.3333, 0.1074], ["Ga", 0.8333, 0.6667, 0.1074], ["Ga", 0.8333, 0.1667, 0.1074], ["N", 0.1667, 0.6667, 0.1206], ["N", 0.3333, 1.0, 0.1206], ["N", 0.1667, 0.1667, 0.1206], ["N", 0.3333, 0.5, 0.1206], ["N", 0.5, 0.8333, 0.1206], ["N", 0.5, 0.3333, 0.1206], ["N", 0.6667, 0.6667, 0.1206], ["N", 0.8333, 1.0, 0.1206], ["N", 0.6667, 0.1667, 0.1206], ["N", 0.8333, 0.5, 0.1206], ["N", 0.0, 0.8333, 0.1206], ["N", 1.0, 0.3333, 0.1206], ["Ga", 0.1667, 0.6667, 0.1611], ["Ga", 0.3333, 1.0, 0.1611], ["Ga", 0.1667, 0.1667, 0.1611], ["Ga", 0.3333, 0.5, 0.1611], ["Ga", 0.5, 0.8333, 0.1611], ["Ga", 0.5, 0.3333, 0.1611], ["Ga", 0.6667, 0.6667, 0.1611], ["Ga", 0.8333, 1.0, 0.1611], ["Ga", 0.6667, 0.1667, 0.1611], ["Ga", 0.8333, 0.5, 0.1611], ["Ga", 0.0, 0.8333, 0.1611], ["Ga", 1.0, 0.3333, 0.1611], ["N", 0.0, 0.5, 0.1743], ["N", 0.1667, 0.8333, 0.1743], ["N", 0.0, 0.0, 0.1743], ["N", 0.1667, 0.3333, 0.1743], ["N", 0.3333, 0.6667, 0.1743], ["N", 0.3333, 0.1667, 0.1743], ["N", 0.5, 0.5, 0.1743], ["N", 0.6667, 0.8333, 0.1743], ["N", 0.5, 0.0, 0.1743], ["N", 0.6667, 0.3333, 0.1743], ["N", 0.8333, 0.6667, 0.1743], ["N", 0.8333, 0.1667, 0.1743], ["Ga", 0.0, 0.5, 0.2147], ["Ga", 0.1667, 0.8333, 0.2147], ["Ga", 0.0, 0.0, 0.2147], ["Ga", 0.1667, 0.3333, 0.2147], ["Ga", 0.3333, 0.6667, 0.2147], ["Ga", 0.3333, 0.1667, 0.2147], ["Ga", 0.5, 0.5, 0.2147], ["Ga", 0.6667, 0.8333, 0.2147], ["Ga", 0.5, 0.0, 0.2147], ["Ga", 0.6667, 0.3333, 0.2147], ["Ga", 0.8333, 0.6667, 0.2147], ["Ga", 0.8333, 0.1667, 0.2147], ["N", 0.1667, 0.6667, 0.228], ["N", 0.3333, 1.0, 0.228], ["N", 0.1667, 0.1667, 0.228], ["N", 0.3333, 0.5, 0.228], ["N", 0.5, 0.8333, 0.228], ["N", 0.5, 0.3333, 0.228], ["N", 0.6667, 0.6667, 0.228], ["N", 0.8333, 1.0, 0.228], ["N", 0.6667, 0.1667, 0.228], ["N", 0.8333, 0.5, 0.228], ["N", 0.0, 0.8333, 0.228], ["N", 1.0, 0.3333, 0.228], ["H", 0.3333, 1.0, 0.2491], ["H", 0.1667, 0.1667, 0.2491], ["H", 0.3333, 0.5, 0.2491], ["H", 0.5, 0.8333, 0.2491], ["H", 0.6667, 0.6667, 0.2491], ["H", 0.6667, 0.1667, 0.2491], ["H", 0.8333, 0.5, 0.2491], ["H", 0.0, 0.8333, 0.2491], ["H", 1.0, 0.3333, 0.2491], ["Pr", 0.3318, 0.2356, 0.8451], ["O", 0.0695, 0.0195, 0.7395], ["O", 0.1731, 0.7588, 0.902], ["O", 0.0347, 0.522, 0.6173], ["Ge", 0.0452, 0.4427, 0.6815], ["Pr", 0.3065, 0.1629, 0.7613], ["O", 0.6157, 0.609, 0.785], ["O", 0.487, 0.4971, 0.9637], ["Pr", 0.8741, 0.381, 0.7853], ["O", 0.8164, 0.1496, 0.6189], ["O", 0.5203, 0.79, 0.8374], ["O", 0.4822, 0.7477, 0.7028], ["O", 0.6576, 0.0308, 0.6959], ["O", 0.205, 0.7492, 0.7187], ["Ge", 0.1207, 0.6414, 0.8746], ["O", 0.9627, 0.6199, 0.8589], ["O", 0.4776, 0.0067, 0.8117], ["O", 0.3679, 0.1721, 0.7174], ["O", 0.5389, 0.5174, 0.6181], ["Pr", 0.6556, 0.6537, 0.9327], ["O", 0.2561, 0.718, 0.8505], ["O", 0.8845, 0.7797, 0.8289], ["O", 0.6926, 0.419, 0.763], ["O", 0.1094, 0.9731, 0.6775], ["O", 0.8693, 0.0104, 0.894], ["O", 0.4424, 0.6496, 0.909], ["O", 0.0414, 0.6392, 0.8021], ["Ge", 0.3471, 0.0082, 0.6309], ["O", 0.6857, 0.8018, 0.6672], ["Ge", 0.685, 0.5057, 0.6301], ["Pr", 0.4346, 0.9784, 0.8599], ["O", 0.0947, 0.2254, 0.9311], ["O", 0.6777, 0.3507, 0.6189], ["O", 0.8156, 0.6606, 0.964], ["Pr", 0.4988, 0.192, 0.9254], ["O", 0.9554, 0.5348, 0.6796], ["O", 0.1943, 0.8495, 0.6201], ["Ge", 0.1297, 0.0947, 0.9414], ["O", 0.3292, 0.3927, 0.7577], ["O", 0.2505, 0.337, 0.8776], ["O", 0.8366, 0.6927, 0.9018], ["O", 0.2031, 0.825, 0.964], ["O", 0.2489, 0.5938, 0.7607], ["Pr", 0.9863, 0.749, 0.6553], ["Ge", 0.4584, 0.3114, 0.6943], ["Ge", 0.1818, 0.5131, 0.6269], ["O", 0.2786, 0.5131, 0.8102], ["O", 0.6116, 0.3008, 0.6881], ["Ge", 0.0037, 0.1577, 0.8145], ["O", 0.3963, 0.0166, 0.6649], ["O", 0.2078, 0.5275, 0.6627], ["O", 0.8422, 0.2004, 0.9633], ["O", 0.2984, 0.1791, 0.9591], ["O", 0.1703, 0.3525, 0.6172], ["O", 0.2357, 0.9968, 0.8543], ["Pr", 0.0062, 0.9058, 0.8733], ["O", 0.7182, 0.1432, 0.7697], ["Pr", 0.4817, 0.5913, 0.665], ["Pr", 0.0883, 0.1564, 0.6528], ["Pr", 0.7013, 0.1767, 0.6532], ["O", 0.8369, 0.6507, 0.6154], ["Pr", 0.3672, 0.7981, 0.9356], ["O", 0.5417, 0.4176, 0.913], ["O", 0.5314, 0.4951, 0.8505], ["O", 0.9584, 0.5181, 0.7447], ["O", 0.1219, 0.4503, 0.7137], ["O", 0.3228, 0.1445, 0.6186], ["O", 0.9107, 0.7542, 0.7046], ["O", 0.714, 0.5622, 0.6637], ["O", 0.5016, 0.0218, 0.6165], ["Pr", 0.6816, 0.4596, 0.8743], ["Ge", 0.9245, 0.6496, 0.824], ["O", 0.5313, 0.4872, 0.7104], ["Pr", 0.4087, 0.9511, 0.7084], ["Ge", 0.1324, 0.5883, 0.7344], ["Pr", 0.4911, 0.6354, 0.7434], ["O", 0.5083, 0.0196, 0.9595], ["O", 0.4688, 0.3016, 0.8008], ["Ge", 0.6781, 0.8818, 0.6974], ["O", 0.884, 0.0226, 0.7932], ["O", 0.2917, 0.5993, 0.9626], ["Ge", 0.0028, 0.9366, 0.7073], ["O", 0.0033, 0.9892, 0.6208], ["O", 0.1452, 0.9967, 0.9152], ["Pr", 0.0106, 0.7455, 0.9375], ["O", 0.6508, 0.8421, 0.959], ["O", 0.1091, 0.4884, 0.8858], ["O", 0.6715, 0.3308, 0.9628], ["O", 0.9085, 0.0226, 0.6971], ["Pr", 0.8853, 0.0887, 0.7449], ["O", 0.1765, 0.232, 0.7998], ["O", 0.4196, 0.0149, 0.7571], ["Pr", 0.3011, 0.7356, 0.8025], ["Pr", 0.3139, 0.4344, 0.9321], ["Pr", 0.7743, 0.5148, 0.7135], ["Ge", 0.5477, 0.0157, 0.7787], ["Pr", 0.3845, 0.5788, 0.862], ["O", 0.3456, 0.6497, 0.6166], ["Pr", 0.7318, 0.0273, 0.927], ["O", 0.0441, 0.0991, 0.8454], ["O", 0.5307, 0.8438, 0.777], ["O", 0.9724, 0.4978, 0.9604], ["Pr", 0.0126, 0.2466, 0.8788], ["O", 0.9482, 0.2701, 0.8273], ["O", 0.7768, 0.2861, 0.9154], ["Ge", 0.6185, 0.4546, 0.7916], ["O", 0.3529, 0.3289, 0.6696], ["O", 0.5212, 0.9888, 0.9047], ["O", 0.9504, 0.2742, 0.6695], ["O", 0.5117, 0.217, 0.8724], ["Ge", 0.2135, 0.4006, 0.7813], ["O", 0.037, 0.3159, 0.7698], ["O", 0.7597, 0.4883, 0.8177], ["Ge", 0.8262, 0.3416, 0.9494], ["O", 0.7167, 0.854, 0.7323], ["O", 0.9963, 0.9701, 0.9624], ["Pr", 0.6904, 0.8117, 0.8115]]}, "structure_after_r2scan": {"lattice_angstrom": [[9.567, 5.524, 0.0], [-9.567, 5.524, 0.0], [0.0, 0.0, 48.377]], "sites_fractional": [["Ga", 0.0026, 0.5008, 0.5794], ["Ga", 0.1723, 0.8349, 0.5818], ["Ga", 0.0034, 0.9978, 0.5856], ["Ga", 0.1667, 0.3309, 0.5794], ["Ga", 0.3394, 0.6682, 0.5791], ["Ga", 0.3338, 0.1662, 0.5806], ["Ga", 0.5013, 0.4999, 0.5806], ["Ga", 0.6731, 0.8369, 0.5741], ["Ga", 0.5056, 0.006, 0.5791], ["Ga", 0.6692, 0.3325, 0.5805], ["Ga", 0.8395, 0.6681, 0.5777], ["Ga", 0.8342, 0.1668, 0.583], ["N", 0.1723, 0.6702, 0.5668], ["N", 0.3351, 1.0, 0.5664], ["N", 0.1655, 0.1639, 0.5679], ["N", 0.3366, 0.4989, 0.5664], ["N", 0.5048, 0.8363, 0.5669], ["N", 0.5021, 0.334, 0.5674], ["N", 0.6689, 0.6672, 0.5663], ["N", 0.8412, 0.0022, 0.5678], ["N", 0.6711, 0.1701, 0.5664], ["N", 0.8355, 0.4984, 0.5662], ["N", 0.0064, 0.8364, 0.5678], ["N", 0.0002, 0.3322, 0.5669], ["Ga", 0.1669, 0.6678, 0.5266], ["Ga", 0.3328, 0.9998, 0.5266], ["Ga", 0.1661, 0.1656, 0.5273], ["Ga", 0.3335, 0.4991, 0.5263], ["Ga", 0.4993, 0.834, 0.5257], ["Ga", 0.5001, 0.3328, 0.5269], ["Ga", 0.6665, 0.6653, 0.5256], ["Ga", 0.8374, 0.0031, 0.5268], ["Ga", 0.668, 0.1679, 0.5266], ["Ga", 0.8335, 0.4988, 0.5261], ["Ga", 0.0023, 0.8356, 0.5272], ["Ga", 0.9995, 0.3328, 0.5268], ["N", 0.0, 0.5, 0.5131], ["N", 0.1667, 0.8333, 0.5131], ["N", 0.0, 0.0, 0.5131], ["N", 0.1667, 0.3333, 0.5131], ["N", 0.3333, 0.6667, 0.5131], ["N", 0.3333, 0.1667, 0.5131], ["N", 0.5, 0.5, 0.5131], ["N", 0.6667, 0.8333, 0.5131], ["N", 0.5, 0.0, 0.5131], ["N", 0.6667, 0.3333, 0.5131], ["N", 0.8333, 0.6667, 0.5131], ["N", 0.8333, 0.1667, 0.5131], ["Ga", 0.0, 0.5, 0.4726], ["Ga", 0.1667, 0.8333, 0.4726], ["Ga", 0.0, 0.0, 0.4726], ["Ga", 0.1667, 0.3333, 0.4726], ["Ga", 0.3333, 0.6667, 0.4726], ["Ga", 0.3333, 0.1667, 0.4726], ["Ga", 0.5, 0.5, 0.4726], ["Ga", 0.6667, 0.8333, 0.4726], ["Ga", 0.5, 0.0, 0.4726], ["Ga", 0.6667, 0.3333, 0.4726], ["Ga", 0.8333, 0.6667, 0.4726], ["Ga", 0.8333, 0.1667, 0.4726], ["N", 0.1667, 0.6667, 0.4594], ["N", 0.3333, 1.0, 0.4594], ["N", 0.1667, 0.1667, 0.4594], ["N", 0.3333, 0.5, 0.4594], ["N", 0.5, 0.8333, 0.4594], ["N", 0.5, 0.3333, 0.4594], ["N", 0.6667, 0.6667, 0.4594], ["N", 0.8333, 1.0, 0.4594], ["N", 0.6667, 0.1667, 0.4594], ["N", 0.8333, 0.5, 0.4594], ["N", 0.0, 0.8333, 0.4594], ["N", 1.0, 0.3333, 0.4594], ["Ga", 0.1667, 0.6667, 0.4189], ["Ga", 0.3333, 1.0, 0.4189], ["Ga", 0.1667, 0.1667, 0.4189], ["Ga", 0.3333, 0.5, 0.4189], ["Ga", 0.5, 0.8333, 0.4189], ["Ga", 0.5, 0.3333, 0.4189], ["Ga", 0.6667, 0.6667, 0.4189], ["Ga", 0.8333, 1.0, 0.4189], ["Ga", 0.6667, 0.1667, 0.4189], ["Ga", 0.8333, 0.5, 0.4189], ["Ga", 0.0, 0.8333, 0.4189], ["Ga", 1.0, 0.3333, 0.4189], ["N", 0.0, 0.5, 0.4057], ["N", 0.1667, 0.8333, 0.4057], ["N", 0.0, 0.0, 0.4057], ["N", 0.1667, 0.3333, 0.4057], ["N", 0.3333, 0.6667, 0.4057], ["N", 0.3333, 0.1667, 0.4057], ["N", 0.5, 0.5, 0.4057], ["N", 0.6667, 0.8333, 0.4057], ["N", 0.5, 0.0, 0.4057], ["N", 0.6667, 0.3333, 0.4057], ["N", 0.8333, 0.6667, 0.4057], ["N", 0.8333, 0.1667, 0.4057], ["Ga", 0.0, 0.5, 0.3652], ["Ga", 0.1667, 0.8333, 0.3652], ["Ga", 0.0, 0.0, 0.3652], ["Ga", 0.1667, 0.3333, 0.3652], ["Ga", 0.3333, 0.6667, 0.3652], ["Ga", 0.3333, 0.1667, 0.3652], ["Ga", 0.5, 0.5, 0.3652], ["Ga", 0.6667, 0.8333, 0.3652], ["Ga", 0.5, 0.0, 0.3652], ["Ga", 0.6667, 0.3333, 0.3652], ["Ga", 0.8333, 0.6667, 0.3652], ["Ga", 0.8333, 0.1667, 0.3652], ["N", 0.1667, 0.6667, 0.352], ["N", 0.3333, 1.0, 0.352], ["N", 0.1667, 0.1667, 0.352], ["N", 0.3333, 0.5, 0.352], ["N", 0.5, 0.8333, 0.352], ["N", 0.5, 0.3333, 0.352], ["N", 0.6667, 0.6667, 0.352], ["N", 0.8333, 1.0, 0.352], ["N", 0.6667, 0.1667, 0.352], ["N", 0.8333, 0.5, 0.352], ["N", 0.0, 0.8333, 0.352], ["N", 1.0, 0.3333, 0.352], ["H", 0.3333, 1.0, 0.3309], ["H", 0.1667, 0.1667, 0.3309], ["H", 0.3333, 0.5, 0.3309], ["H", 0.5, 0.8333, 0.3309], ["H", 0.6667, 0.6667, 0.3309], ["H", 0.6667, 0.1667, 0.3309], ["H", 0.8333, 0.5, 0.3309], ["H", 0.0, 0.8333, 0.3309], ["H", 1.0, 0.3333, 0.3309], ["Ga", 0.9981, 0.5054, 0.9992], ["Ga", 0.1726, 0.8344, 0.0008], ["Ga", 0.9945, 0.9928, 0.0004], ["Ga", 0.1644, 0.3346, 0.0071], ["Ga", 0.3257, 0.6573, 0.9982], ["Ga", 0.3299, 0.1688, 0.9976], ["Ga", 0.4997, 0.5021, 0.9998], ["Ga", 0.6603, 0.8338, 0.9968], ["Ga", 0.4984, 0.0031, 0.9964], ["Ga", 0.6626, 0.333, 0.0007], ["Ga", 0.8263, 0.6647, 0.001], ["Ga", 0.8306, 0.1673, 0.0007], ["N", 0.1643, 0.6631, 0.0136], ["N", 0.3351, 0.0072, 0.0125], ["N", 0.1622, 0.1646, 0.0127], ["N", 0.3323, 0.4982, 0.0146], ["N", 0.4926, 0.8315, 0.0111], ["N", 0.4954, 0.3318, 0.0126], ["N", 0.6626, 0.671, 0.0135], ["N", 0.8303, 0.9994, 0.0121], ["N", 0.6639, 0.1657, 0.0133], ["N", 0.8299, 0.4987, 0.0137], ["N", 0.0004, 0.8304, 0.0135], ["N", 0.9978, 0.3368, 0.0132], ["Ga", 0.1666, 0.666, 0.0535], ["Ga", 0.3348, 0.0015, 0.0528], ["Ga", 0.1668, 0.1647, 0.054], ["Ga", 0.3354, 0.5022, 0.0545], ["Ga", 0.4991, 0.8336, 0.052], ["Ga", 0.4992, 0.3329, 0.0531], ["Ga", 0.6662, 0.6681, 0.0534], ["Ga", 0.8319, 0.9988, 0.053], ["Ga", 0.6649, 0.1657, 0.0533], ["Ga", 0.833, 0.5, 0.0537], ["Ga", 0.0003, 0.8322, 0.0536], ["Ga", 0.998, 0.3343, 0.0543], ["N", 0.0, 0.5, 0.0669], ["N", 0.1667, 0.8333, 0.0669], ["N", 0.0, 0.0, 0.0669], ["N", 0.1667, 0.3333, 0.0669], ["N", 0.3333, 0.6667, 0.0669], ["N", 0.3333, 0.1667, 0.0669], ["N", 0.5, 0.5, 0.0669], ["N", 0.6667, 0.8333, 0.0669], ["N", 0.5, 0.0, 0.0669], ["N", 0.6667, 0.3333, 0.0669], ["N", 0.8333, 0.6667, 0.0669], ["N", 0.8333, 0.1667, 0.0669], ["Ga", 0.0, 0.5, 0.1074], ["Ga", 0.1667, 0.8333, 0.1074], ["Ga", 0.0, 0.0, 0.1074], ["Ga", 0.1667, 0.3333, 0.1074], ["Ga", 0.3333, 0.6667, 0.1074], ["Ga", 0.3333, 0.1667, 0.1074], ["Ga", 0.5, 0.5, 0.1074], ["Ga", 0.6667, 0.8333, 0.1074], ["Ga", 0.5, 0.0, 0.1074], ["Ga", 0.6667, 0.3333, 0.1074], ["Ga", 0.8333, 0.6667, 0.1074], ["Ga", 0.8333, 0.1667, 0.1074], ["N", 0.1667, 0.6667, 0.1206], ["N", 0.3333, 1.0, 0.1206], ["N", 0.1667, 0.1667, 0.1206], ["N", 0.3333, 0.5, 0.1206], ["N", 0.5, 0.8333, 0.1206], ["N", 0.5, 0.3333, 0.1206], ["N", 0.6667, 0.6667, 0.1206], ["N", 0.8333, 1.0, 0.1206], ["N", 0.6667, 0.1667, 0.1206], ["N", 0.8333, 0.5, 0.1206], ["N", 0.0, 0.8333, 0.1206], ["N", 1.0, 0.3333, 0.1206], ["Ga", 0.1667, 0.6667, 0.1611], ["Ga", 0.3333, 1.0, 0.1611], ["Ga", 0.1667, 0.1667, 0.1611], ["Ga", 0.3333, 0.5, 0.1611], ["Ga", 0.5, 0.8333, 0.1611], ["Ga", 0.5, 0.3333, 0.1611], ["Ga", 0.6667, 0.6667, 0.1611], ["Ga", 0.8333, 1.0, 0.1611], ["Ga", 0.6667, 0.1667, 0.1611], ["Ga", 0.8333, 0.5, 0.1611], ["Ga", 0.0, 0.8333, 0.1611], ["Ga", 1.0, 0.3333, 0.1611], ["N", 0.0, 0.5, 0.1743], ["N", 0.1667, 0.8333, 0.1743], ["N", 0.0, 0.0, 0.1743], ["N", 0.1667, 0.3333, 0.1743], ["N", 0.3333, 0.6667, 0.1743], ["N", 0.3333, 0.1667, 0.1743], ["N", 0.5, 0.5, 0.1743], ["N", 0.6667, 0.8333, 0.1743], ["N", 0.5, 0.0, 0.1743], ["N", 0.6667, 0.3333, 0.1743], ["N", 0.8333, 0.6667, 0.1743], ["N", 0.8333, 0.1667, 0.1743], ["Ga", 0.0, 0.5, 0.2147], ["Ga", 0.1667, 0.8333, 0.2147], ["Ga", 0.0, 0.0, 0.2147], ["Ga", 0.1667, 0.3333, 0.2147], ["Ga", 0.3333, 0.6667, 0.2147], ["Ga", 0.3333, 0.1667, 0.2147], ["Ga", 0.5, 0.5, 0.2147], ["Ga", 0.6667, 0.8333, 0.2147], ["Ga", 0.5, 0.0, 0.2147], ["Ga", 0.6667, 0.3333, 0.2147], ["Ga", 0.8333, 0.6667, 0.2147], ["Ga", 0.8333, 0.1667, 0.2147], ["N", 0.1667, 0.6667, 0.228], ["N", 0.3333, 1.0, 0.228], ["N", 0.1667, 0.1667, 0.228], ["N", 0.3333, 0.5, 0.228], ["N", 0.5, 0.8333, 0.228], ["N", 0.5, 0.3333, 0.228], ["N", 0.6667, 0.6667, 0.228], ["N", 0.8333, 1.0, 0.228], ["N", 0.6667, 0.1667, 0.228], ["N", 0.8333, 0.5, 0.228], ["N", 0.0, 0.8333, 0.228], ["N", 1.0, 0.3333, 0.228], ["H", 0.3333, 1.0, 0.2491], ["H", 0.1667, 0.1667, 0.2491], ["H", 0.3333, 0.5, 0.2491], ["H", 0.5, 0.8333, 0.2491], ["H", 0.6667, 0.6667, 0.2491], ["H", 0.6667, 0.1667, 0.2491], ["H", 0.8333, 0.5, 0.2491], ["H", 0.0, 0.8333, 0.2491], ["H", 1.0, 0.3333, 0.2491], ["Pr", 0.3184, 0.2226, 0.8446], ["O", 0.0792, 0.0104, 0.7433], ["O", 0.1526, 0.7446, 0.9037], ["O", 0.0331, 0.5189, 0.6171], ["Ge", 0.0397, 0.4504, 0.6817], ["Pr", 0.3116, 0.1651, 0.7626], ["O", 0.6163, 0.6082, 0.7835], ["O", 0.4894, 0.5033, 0.9631], ["Pr", 0.8669, 0.3754, 0.7841], ["O", 0.8082, 0.1465, 0.6191], ["O", 0.5047, 0.8001, 0.8375], ["O", 0.4621, 0.7361, 0.7028], ["O", 0.6347, 0.0259, 0.6955], ["O", 0.2032, 0.7581, 0.7228], ["Ge", 0.1126, 0.6317, 0.8758], ["O", 0.9474, 0.5835, 0.8597], ["O", 0.4631, 0.0024, 0.8098], ["O", 0.3703, 0.1775, 0.7177], ["O", 0.5362, 0.518, 0.6186], ["Pr", 0.656, 0.6623, 0.9319], ["O", 0.2486, 0.7214, 0.8522], ["O", 0.8926, 0.7716, 0.832], ["O", 0.6837, 0.41, 0.7621], ["O", 0.1267, 0.9817, 0.6786], ["O", 0.8719, 0.0181, 0.8952], ["O", 0.447, 0.6638, 0.9088], ["O", 0.0406, 0.628, 0.8031], ["Ge", 0.3466, 0.0125, 0.6312], ["O", 0.6796, 0.8118, 0.6676], ["Ge", 0.683, 0.5075, 0.6308], ["Pr", 0.4362, 0.9811, 0.8581], ["O", 0.1063, 0.2337, 0.9312], ["O", 0.6747, 0.3514, 0.6196], ["O", 0.811, 0.6632, 0.964], ["Pr", 0.5055, 0.2017, 0.9228], ["O", 0.9596, 0.5522, 0.6796], ["O", 0.1925, 0.8528, 0.621], ["Ge", 0.1377, 0.1008, 0.9412], ["O", 0.3277, 0.3917, 0.759], ["O", 0.2637, 0.3429, 0.8768], ["O", 0.8372, 0.6975, 0.9011], ["O", 0.2016, 0.8252, 0.9641], ["O", 0.242, 0.5875, 0.7621], ["Pr", 0.9742, 0.7677, 0.655], ["Ge", 0.4611, 0.3188, 0.6952], ["Ge", 0.1786, 0.5094, 0.6273], ["O", 0.2779, 0.5087, 0.8116], ["O", 0.6171, 0.3152, 0.6878], ["Ge", 0.997, 0.1487, 0.8155], ["O", 0.4104, 0.0389, 0.6643], ["O", 0.2044, 0.5231, 0.6629], ["O", 0.842, 0.2006, 0.9629], ["O", 0.3073, 0.1815, 0.9584], ["O", 0.1668, 0.348, 0.6179], ["O", 0.2335, 0.9928, 0.8551], ["Pr", 0.0031, 0.9067, 0.8741], ["O", 0.7204, 0.1346, 0.7712], ["Pr", 0.4767, 0.5899, 0.6654], ["Pr", 0.091, 0.1655, 0.6565], ["Pr", 0.6887, 0.1737, 0.6541], ["O", 0.8338, 0.6498, 0.6153], ["Pr", 0.3576, 0.8007, 0.9342], ["O", 0.5395, 0.4316, 0.9116], ["O", 0.5801, 0.582, 0.8485], ["O", 0.9526, 0.5198, 0.7451], ["O", 0.1189, 0.4589, 0.7136], ["O", 0.3236, 0.1482, 0.6183], ["O", 0.9112, 0.7703, 0.7038], ["O", 0.7115, 0.5737, 0.6637], ["O", 0.4984, 0.0204, 0.6165], ["Pr", 0.6803, 0.4811, 0.8724], ["Ge", 0.9246, 0.6372, 0.8253], ["O", 0.5325, 0.4944, 0.7107], ["Pr", 0.3942, 0.9599, 0.7086], ["Ge", 0.129, 0.5915, 0.7357], ["Pr", 0.4811, 0.6335, 0.7449], ["O", 0.5069, 0.0172, 0.9587], ["O", 0.466, 0.3084, 0.8029], ["Ge", 0.6455, 0.8725, 0.6978], ["O", 0.8749, 0.0038, 0.7968], ["O", 0.2939, 0.6041, 0.9619], ["Ge", 0.0232, 0.9512, 0.7089], ["O", 0.0017, 0.9857, 0.6232], ["O", 0.146, 0.997, 0.9153], ["Pr", 0.008, 0.7579, 0.9383], ["O", 0.6593, 0.8499, 0.9588], ["O", 0.1272, 0.4911, 0.8869], ["O", 0.6698, 0.3302, 0.9622], ["O", 0.9568, 0.0639, 0.7006], ["Pr", 0.8866, 0.0741, 0.748], ["O", 0.1706, 0.2242, 0.8003], ["O", 0.4307, 0.0257, 0.7558], ["Pr", 0.2997, 0.7316, 0.8036], ["Pr", 0.321, 0.4438, 0.9303], ["Pr", 0.7793, 0.5279, 0.7132], ["Ge", 0.5462, 0.0087, 0.7783], ["Pr", 0.3811, 0.5884, 0.8622], ["O", 0.3432, 0.6461, 0.6169], ["Pr", 0.7219, 0.0305, 0.9265], ["O", 0.0495, 0.1004, 0.8467], ["O", 0.5235, 0.8346, 0.7773], ["O", 0.97, 0.5004, 0.9602], ["Pr", 0.0205, 0.2494, 0.8786], ["O", 0.945, 0.2622, 0.8293], ["O", 0.7738, 0.2832, 0.9155], ["Ge", 0.6168, 0.4529, 0.7907], ["O", 0.3498, 0.3318, 0.6708], ["O", 0.5153, 0.9946, 0.9038], ["O", 0.941, 0.2823, 0.6693], ["O", 0.5119, 0.2295, 0.8714], ["Ge", 0.2087, 0.396, 0.7825], ["O", 0.031, 0.3085, 0.7713], ["O", 0.756, 0.4832, 0.8171], ["Ge", 0.8259, 0.3427, 0.9492], ["O", 0.7077, 0.8587, 0.7308], ["O", 0.0069, 0.9748, 0.9626], ["Pr", 0.678, 0.7836, 0.8163]]}, "definitions": "The barrier for holes is the channel's valence edge less the insulator's, and that for electrons is the insulator's conduction edge less the channel's. By our own rule, the glass's valence edge passes over one filled level for every 20 anions, which in oxides usually puts it 0.2 to 0.7 eV under the highest, and with nitrogen can put it further. Its conduction edge passes over up to as many empty levels that are spread over fewer than ten atoms.", "run_times": ["r²SCAN and HSE06 on the channel's crystal in our DFT code (4 atoms): 11 s on 16 vCPUs (Intel Xeon).", "melt, quench and vibrations of the glass with PET-MAD, 6 runs (100 atoms): 1,585 to 2,849 s each on 4 vCPUs (AMD EPYC).", "r²SCAN relaxation of the glass in our DFT code, 6 runs (100 atoms): 306 to 564 s each on 16 vCPUs (Intel Xeon).", "levels of the glass in our DFT code, once with HSE06 and twice with dielectric-dependent PBE0, 6 runs (100 atoms): 336 to 656 s each on 16 vCPUs (Intel Xeon).", "melt and quench of the insulator on the channel with PET-MAD, 10 runs (285 atoms): 837 to 1,664 s each on 16 vCPUs (AMD EPYC, Intel Xeon).", "r²SCAN relaxation of the stack in our DFT code, 10 runs (375 atoms): 678 to 1,646 s each on 16 vCPUs (Intel Xeon)."]}